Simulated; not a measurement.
{"title": "Selective deposition: MoCl₅ [molybdenum pentachloride] on a layer of the inhibitor pyrrole on bare TiN(100)", "layer": {"each_molecule_binds_by": "pyrrole → C₄H₄N* + ½ H₂", "molecules_in_the_full_cell": 7, "molecules_per_nm2": 3.9, "note": "The layer is taken as given here, whether or not it would form and last at a process's temperature."}, "notation": "A star marks what is bound to the surface, and an inhibitor's group is written as its formula in square brackets.", "series": [{"series": "Selective deposition: MoCl₅ [molybdenum pentachloride] on a layer of pyrrole on each surface", "what_changes": "the surface"}, {"series": "Selective deposition: each precursor on a layer of pyrrole on bare TiN(100)", "what_changes": "the precursor"}, {"series": "Selective deposition: MoCl₅ [molybdenum pentachloride] on a layer of each inhibitor on bare TiN(100)", "what_changes": "the inhibitor"}], "method": {"slab": "The slab was cut from the bulk crystal, with 4 atomic layers. The lowest 2 are held at the bulk's places. Its pattern was then repeated in a wider cell. Learned potentials proposed the layer's packing. For this record DFT relaxed all but the 80 held atoms of the slab's 223 (Ti₈₀C₂₈H₂₈N₈₇), in a periodic cell of 13.36 by 13.36 Å at 90° (1.78 nm²) that is 27.5 Å high. Those atoms and that height are the full layer's.", "dft": "Plane-wave PAW DFT, with a cutoff of 510 eV (around which the plane waves fade out), a 2×2 mesh of k-points shifted from Γ by 0.5 and 0.5 of a step, Gaussian smearing of 0.2 eV and a dipole correction. Each gas is one molecule in a box, at the same cutoff. Structures were converged on r²SCAN+rVV10's own forces, to 0.05 eV/Å, or at worst 0.1, unless a doubt says otherwise, by our optimiser, in which a learned potential only chooses the next point. Each energy is then a single point with a search for lower electronic states, magnetic ones included. The values in optB88-vdW and rev-vdW-DF2 are such single points on r²SCAN+rVV10's structures, and not those methods' own minima or saddles.", "search": "The structures were proposed by the potential PET-MAD (PET-MAD-S 1.6, learned from r²SCAN without spin), with D3(BJ) added. For binding, the whole precursor was dropped on the layer from up to 24 starts, and the lowest were briefly annealed with the layer. A reaction's own start counts as bound too, unless the potential's way in to it has a hump that would hinder it. A lower start behind such a hump is noted, or listed as a reaction if it binds by over 1.8 eV. Each search's energies count from the lowest, in DFT, of a few forms of the layer alone, among them any lower one that it had itself made. These reactions were searched, unless a note says otherwise: the sort that is fastest on the clean face and up to two others, at the roomiest places that the layer leaves, and the likeliest of a few sorts of attack on the inhibitor. For each, the precursor was lowered into the layer from up to 24 starts, held with its bonds half made, and annealed. The lowest structures were climbed to saddles, or scanned along those bonds. Where the top was low, the precursor was also drawn back out by stages, to look for a higher point on its way in. DFT then converged the best path's top and its products, but didn't follow the path between them. A saddle has a negative curvature in DFT along the reacting bonds, and may have soft unstable motions besides. Where none was reached, the top is a structure that springs held, without the springs' energy, which can lie above or below the true saddle. Where the way in has a top too, the values are for the one whose free energy at 500 K is estimated to be higher, and each rate takes whichever is higher by its own method and temperature. A second learned potential also annealed some of the best structures, and its structure is used where DFT found that clearly lower. A lower pose or path, or another reaction altogether, may exist.", "warnings": "The optimiser's points go through the program's interface for dynamics, which can warn of a trajectory's energy whenever the search jumps to an unrelated structure. A real change of electronic state at a given structure shows against its single point, and is then listed as a doubt.", "states": "All of these are r²SCAN+rVV10's, unless a key names another method. An atom's number is its place in the cell, and a bonded neighbour is any atom within about 1.3 times the sum of the covalent radii, which at a saddle can be a mere contact. Energies count from the surface before the step, with any arriving gas far away. Atoms' moments are Hirshfeld's. The dipole is the whole cell's, and is positive where its positive end is on top. The room above a site is the mean distance to the inhibitors' nearest heavy atom from points 1.5, 3 and 4.5 Å above it, each counted up to 6 Å. Positions are those of the precursor and the atoms that hold it, with the vacuum along +z.", "rates": "Rates are by transition-state theory, from each named method's energies on r²SCAN+rVV10's structures, with a value for each temperature. The spread is the range of the methods' logarithms. rev-vdW-DF2 and optB88-vdW are close kin, so their agreement shows little. Gases are ideal, with their translation, rigid rotation, symmetry number and spin. Vibrations from the clean face are r²SCAN+rVV10's harmonic ones for the same sort of state without the inhibitor, so they leave out any entropy that crowding takes. Estimated vibrations come from a rule of ours, which turns a gas's rigid motions into soft vibrations and is fitted to calculated ones, so their prefactors are only typical ones. On 919 calculated states, most of them outside that fit, it misses the free energy's thermal part by 12% on average (about 13-fold in a rate at 280 °C), and by far more with bulky ligands, so it's shifted to match a like calculated state where there is one. Every site is taken to cover 0.2 nm², to match the calculated one, to ignore its neighbours and to trap each molecule that strikes it while it's empty. Desorption follows from that by detailed balance. “At once” marks a constant over kT/h, about 10¹³ s⁻¹, where this theory fails and no spread is given. A reaction's rate is how fast an unreacted site is converted for good, if that were its only reaction. A product can fall back until its by-product leaves, or until a further step uses it up, which is assumed to take a second. Only the time that a site spends unreacted is counted, so a rate can exceed that step's. The rate includes the wait for a molecule, so it can't exceed the collisions, and methods that all reach that limit may still differ on the barrier. Tunnelling, other conformers and a weakly bound molecule's free gliding are left out, so the spread isn't the whole error. These are single steps on an ideal face, and not rates of growth."}, "known_errors": ["This method's transition states missed our check against measurements: r²SCAN+rVV10 put 18 of 19, mostly of small molecules on silicon and metals, lower against the gas than experiments do, and was off by 0.38 eV on average (76% of their mean size, or 3.7 decades in a rate at 250 °C), and rev-vdW-DF2 by 0.30 eV (59%). A second check judged r²SCAN+rVV10's mean errors by pass marks that we fixed beforehand. Its measurements are mostly of small molecules, and its desorptions mostly of weakly bound ones, near 200 K. The 55 free-energy barriers to desorption from metals were 22% off, mostly too high, which passes, but is no better than guessing one value for all (rev-vdW-DF2 was 30% off, mostly too low, and misses). Without Au and Ag r²SCAN+rVV10's error is 32%, which would miss. The 31 on bare oxides and graphite were 18% off, which passes (rev-vdW-DF2 was 29% off, and misses). The 20 prefactors of desorption were 1.5 decades off, mostly too high, which only just passes, but is no better than guessing one value for all. The 16 free-energy barriers to a first reaction on metals were 26% off, mostly too low, which misses (rev-vdW-DF2 was 26% off, mostly too low, and misses). The 14 free-energy barriers to a layer's decomposition on metals were 51% off, mostly too high, which misses, and is no better than guessing one value for all (rev-vdW-DF2 was 50% off, and misses). The worst was four times too high, in a perfect layer that left its fragments no free site, and 3 more layers gave no value. The 10 chances that a precursor reacts at a collision were 4.2 decades off, too high in 8, which misses, and is no better than guessing one value for all (rev-vdW-DF2 was 4.0 decades off, too high in 8, and misses). About half of those references are our estimates from the dose that saturates a face, whereas the calculation is for its best site. The 12 chances that H₂ or CH₄ reacts at a collision with a metal were 1.6 decades off, too high in 12, which passes (rev-vdW-DF2 was 1.0 decades off, too high in 10, and passes). The 43 full layers' densities were 27% off, which misses. On metals the outcome was right for 42 of 43 molecules that react on heating, and 18 of 27 that leave whole, which misses. Another 5 of its slowest cases hadn't ended. No rate was checked for a precursor of Mo, Ru or Hf, on a native oxide, or for any precursor on a layer.", "The layer is one packing in a small periodic cell, on an ideal slab, and a missing molecule repeats in every cell. A real layer has a range of gaps, and boundaries and dirt, and can spread aside to make room. A co-reactant can also change it, as by hydrolysing a silane's remaining ligands. So these numbers don't say whether a real film grows. No barrier in a layer has been checked against a measurement.", "Forty cases on layers were searched again, from another seed and with twice the effort. In r²SCAN+rVV10, 76 bound states moved by 0.06 eV on average (5% of the binding), and three were lower by 0.2 to 0.9 eV. 126 reactions' tops moved by 0.15 eV (13% of their mean distance from the gas's level): 12 were lower by 0.2 to 1.3 eV, and 14 higher by 0.2 to 1.0. So the fastest rate at 250 °C moved over a hundredfold on 17 of 75 faces. Both searches share their potentials and their rules for sites, and can miss the same path.", "Outside the rates, energies are electronic ones, extrapolated to no smearing, with no zero-point, thermal or entropy terms and no spin–orbit coupling. They hold for this slab and coverage, and the slab's size wasn't varied for this case.", "These are calculated steps on ideal slabs, and no forecast of whether or where a film grows, even where the methods agree. A rule that we built on such steps called 22 of 50 published cases of selective deposition rightly (44%), where always saying “no selectivity” gets 25."], "on_the_full_layer": {"the_layer_alone": {"room_above_the_roomiest_site_Å": 2.6, "work_function_eV": 4.45, "dipole_e_Å": -1.92}, "binding": {"value": {"quantity": "adsorption energy of the whole precursor, which is negative where it binds", "eV": {"r²SCAN+rVV10": -2.27, "optB88-vdW": -1.97, "rev-vdW-DF2": -1.61}, "agreement": "The slab's 3 methods with dispersion agree on the sign, and span 0.66 eV, or 29% of r²SCAN+rVV10's value."}, "held_by": "bonding of its Cl to the face's Ti and bonding of its Mo to an inhibitor's N", "shortest_distances_Å": {"its Mo to an inhibitor's N": 2.32, "its Cl to the face's Ti": 2.39}, "height_of_its_Mo_above_the_undisturbed_layer's_highest_heavy_atom_Å": -0.4, "bader_charge_of_the_bound_molecule_e": -0.94}, "reactions": [{"sort": "scission of its Mo–Cl bond", "equation": "MoCl₅ → MoCl₄* + Cl*", "outcome": "Its products didn't keep their bonds as DFT relaxed them."}, {"sort": "an attack at the N that anchors the inhibitor, with a ligand going to the face's Ti", "equation": "[C₄H₄N]* + MoCl₅ → Cl* + [C₄H₄N]MoCl₄*"}], "rates": {"celsius": [250, 400, 550], "gas_pressure_Pa": 10, "log10_collisions_with_a_site_per_second": [4.1, 4.1, 4.0], "the_whole_molecule": {"vibrations": "estimated", "entropy_of_adsorption_J_per_mol_K_at_400_C_and_1_bar": -218, "desorption": {"log10_prefactor_per_second_at_400_C": 19.3, "arrhenius_activation_energy_eV_at_400_C": {"r²SCAN+rVV10": 2.18, "rev-vdW-DF2": 1.52, "optB88-vdW": 1.89}, "log10_rate_constant_per_second": {"r²SCAN+rVV10": [-1.8, 2.9, 5.9], "rev-vdW-DF2": [4.6, 7.9, 9.9], "optB88-vdW": [1.1, 5.1, 7.7], "spread": [6.4, 5.0, 4.0]}}, "log10_share_of_sites_taken_if_it_did_not_react": {"r²SCAN+rVV10": [0.0, 0.0, -1.9], "rev-vdW-DF2": [-0.6, -3.8, -5.9], "optB88-vdW": [0.0, -1.1, -3.7], "spread": [0.6, 3.8, 4.0]}}}, "notes_on_the_results": {"doubts": ["No reaction with lasting products was found, which doesn't show that there is none."]}}, "on_the_layer_with_one_molecule_missing": {"the_layer_alone": {"room_above_the_roomiest_site_Å": 3.3, "work_function_eV": 4.41, "dipole_e_Å": -1.87}, "binding": {"value": {"quantity": "adsorption energy of the whole precursor, which is negative where it binds", "eV": {"r²SCAN+rVV10": -2.96, "optB88-vdW": -2.49, "rev-vdW-DF2": -2.1}, "agreement": "The slab's 3 methods with dispersion agree on the sign, and span 0.86 eV, or 29% of r²SCAN+rVV10's value."}, "held_by": "bonding of its Cl to the face's Ti", "shortest_distances_Å": {"its Cl to the face's Ti": 2.42}, "height_of_its_Mo_above_the_undisturbed_layer's_highest_heavy_atom_Å": -0.5, "bader_charge_of_the_bound_molecule_e": -1.27}, "reactions": [{"sort": "scission of its Mo–Cl bond", "equation": "MoCl₅ → MoCl₄* + Cl*"}], "not_searched": ["No further reaction was searched, since in the learned potential the precursor reacts freely with the face itself."], "rates": {"celsius": [250, 400, 550], "gas_pressure_Pa": 10, "log10_collisions_with_a_site_per_second": [4.1, 4.1, 4.0], "the_whole_molecule": {"vibrations": "estimated", "entropy_of_adsorption_J_per_mol_K_at_400_C_and_1_bar": -218, "desorption": {"log10_prefactor_per_second_at_400_C": 19.3, "arrhenius_activation_energy_eV_at_400_C": {"r²SCAN+rVV10": 2.87, "rev-vdW-DF2": 2.01, "optB88-vdW": 2.41}, "log10_rate_constant_per_second": {"r²SCAN+rVV10": [-8.4, -2.2, 1.7], "rev-vdW-DF2": [-0.2, 4.2, 6.9], "optB88-vdW": [-3.9, 1.3, 4.5], "spread": [8.2, 6.4, 5.2]}}, "log10_share_of_sites_taken_if_it_did_not_react": {"r²SCAN+rVV10": [0.0, 0.0, 0.0], "rev-vdW-DF2": [0.0, -0.4, -2.9], "optB88-vdW": [0.0, 0.0, -0.6], "spread": [0.0, 0.4, 2.9]}}, "reactions": [{"equation": "MoCl₅ → MoCl₄* + Cl*"}]}}, "run_times": ["annealing of the layer with the learned potential PET-MAD and D3(BJ), 2 runs (214 to 223 atoms): 615 to 1,005 s each on 16 vCPUs (AMD EPYC, Intel Xeon).", "search for the precursor's poses on the layer with the learned potential PET-MAD and D3(BJ), 2 runs (220 to 229 atoms): 1,210 to 1,239 s each on 16 vCPUs (AMD EPYC, Intel Xeon).", "search for the precursor's reaction in the layer with the learned potential PET-MAD and D3(BJ), 3 runs (220 to 229 atoms): 4,118 to 4,955 s each on 16 vCPUs (AMD EPYC).", "r²SCAN+rVV10 relaxation of a molecule in the DFT code, with the learned potential PET-MAD choosing the steps (6 atoms): 102 s on 8 vCPUs (AMD EPYC).", "r²SCAN+rVV10 single point of a molecule in the DFT code, with a search for lower electronic states (6 atoms): 49 s on 8 vCPUs (AMD EPYC).", "r²SCAN+rVV10 relaxation, with the learned potential PET-MAD choosing the steps, 9 runs (220 to 229 atoms): 699 to 4,455 s each on 32 vCPUs (AMD EPYC, Intel Xeon).", "anneals by molecular dynamics, and relaxations with a learned potential, and not DFT, 7 runs (220 to 229 atoms): 155 to 260 s each on one shared H100.", "r²SCAN+rVV10 single point, with a search for lower electronic states, 8 runs (220 to 229 atoms): 421 to 1,126 s each on 32 vCPUs (AMD EPYC, Intel Xeon).", "r²SCAN+rVV10 relaxation, with the learned potential PET-MAD choosing the steps, 3 runs (214 to 223 atoms): 88 to 907 s each on 16 vCPUs (AMD EPYC).", "r²SCAN+rVV10 single point, with a search for lower electronic states, 2 runs (214 to 223 atoms): 1,119 to 1,121 s each on 16 vCPUs (AMD EPYC).", "r²SCAN+rVV10 search for a saddle in the DFT code, with the learned potential PET-MAD choosing the steps, 4 runs (220 to 229 atoms): 2,263 to 3,835 s each on 32 vCPUs (AMD EPYC, Intel Xeon).", "r²SCAN+rVV10 held relaxation, with the learned potential PET-MAD choosing the steps, 2 runs (229 atoms): 438 to 3,941 s each on 32 vCPUs (AMD EPYC, Intel Xeon).", "rev-vdW-DF2 single point, with a search for lower electronic states, 2 runs (214 to 223 atoms): 294 to 405 s each on 16 vCPUs (AMD EPYC).", "optB88-vdW single point, with a search for lower electronic states, 2 runs (214 to 223 atoms): 1,648 to 1,764 s each on 16 vCPUs (Intel Xeon).", "rev-vdW-DF2 single point of a molecule in the DFT code, with a search for lower electronic states (6 atoms): 35 s on 8 vCPUs (AMD EPYC).", "optB88-vdW single point of a molecule in the DFT code, with a search for lower electronic states (6 atoms): 52 s on 8 vCPUs (AMD EPYC).", "rev-vdW-DF2 single point, with a search for lower electronic states, 8 runs (220 to 229 atoms): 211 to 787 s each on 32 vCPUs (AMD EPYC, Intel Xeon).", "optB88-vdW single point, with a search for lower electronic states, 8 runs (220 to 229 atoms): 312 to 739 s each on 32 vCPUs (AMD EPYC, Intel Xeon)."]}